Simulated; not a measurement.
{"formula": "RbGdO2", "space_group": "R-3m", "property": "magnetic ground state among collinear orders", "method": {"name": "r²SCAN", "program": "dft", "known_error": "On compounds whose moments are Gd's in our tests, it told rightly whether a magnet has a net moment or is an antiferromagnet in 74 of 88, and gave a net moment to 14 of the 68 antiferromagnets. Its competing phases and elements may have used one too. Put on one zero, their energies agreed within 0.13 meV per atom in nine of ten, but about one magnetic run in fifty ended in another state."}, "notes": ["The moments are spins alone, and a site's is that within a sphere whose radius is about 0.4 of its atom's shortest bond.", "The gap in r²SCAN is typically 20 to 30% too narrow, by our tests.", "The nearest spins form triangles, whose three spins can't all be opposed. So a non-collinear order, which this search leaves out, may be lower."], "caution": "Some of these results are doubtful; see the notes after them.", "structure": {"cell": {"a": 3.542, "c": 19.568}, "sites": [["Rb", "3a", 0, 0, 0], ["Gd", "3b", 0, 0, 0.5], ["O", "6c", 0, 0, 0.2261]], "relaxed_in": "r²SCAN", "starting_structure": "a measured one from the Crystallography Open Database"}, "values": {"magnetic_order": "antiferromagnetic", "kind_of_order_is_decided_in_this_method": true, "net_moment_μB_per_formula_unit": 0.0, "site_moments_μB": {"Gd": [6.87, -6.87]}, "list_of_orders": [{"order": "the ground state's order (spins opposed in 2/3 of the Gd–Gd pairs at 3.54 Å, 2/3 at 6.13 Å and 1/3 at 6.84 Å)", "energy_meV_per_magnetic_atom": -4.2}, {"order": "spins opposed in 2/3 of the Gd–Gd pairs at 3.54 Å, 2/3 at 6.13 Å and 2/3 at 6.84 Å", "energy_meV_per_magnetic_atom": -4.2}, {"order": "spins opposed in 2/3 of the Gd–Gd pairs at 3.54 Å, 1/3 at 6.13 Å and 2/3 at 6.84 Å", "energy_meV_per_magnetic_atom": -4.2}, {"order": "spins opposed in 2/3 of the Gd–Gd pairs at 3.54 Å, 1/3 at 6.13 Å and 1/3 at 6.84 Å", "energy_meV_per_magnetic_atom": -4.2}, {"order": "parallel spins", "energy_meV_per_magnetic_atom": 0}]}, "ground_state": {"method": "r²SCAN", "program": "dft", "energy_above_hull_meV_per_atom": 0}, "notes_on_the_results": {"notes": ["By their coarse meshes of k-points, the list's energies can be several meV off.", "Spins are opposed in 2/3 of the Gd–Gd pairs at 3.54 Å. The spins form alternating (101) layers, 3.0 Å apart.", "This is the lowest state found from seven collinear starts. The list's distances and energies, per Gd, are from rougher runs with fewer k-points, on the structure relaxed from parallel spins. With the full k-points, and relaxed only where that promised a gain, this state lies 4.2 meV per Gd below parallel spins. Relaxing this order promised next to no gain, so its structure is the one to which the parallel start relaxed. The list leaves out further states, from −2.1 up."]}}